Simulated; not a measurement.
{"formula": "PbCeBr6", "space_group": "R-3", "property": "relaxed structure and formation energy", "method": {"name": "r²SCAN+rVV10", "program": "dft", "known_error": "On compounds with a large volume per atom in our tests, it missed measured formation enthalpies by 0.06 eV per atom and volumes by 1.7% on average. Its competing phases and elements may have used any of our builds. Put on one zero, their energies agreed within 0.13 meV per atom in nine of ten, but about one magnetic run in fifty ended in another state."}, "notes": ["A learned potential took the relaxation's first steps, and DFT finished it. No distortion of lower symmetry was looked for, except any that an order of spins or orbitals brings, so the crystal may be unstable against one.", "The values with spin–orbit coupling rest on a further run, with no atom moved. All the others leave it out. In our tests on four compounds of Pb, formation energies lay 0.12 eV per atom below measured enthalpies on average without the coupling, and 0.03 below with it.", "The hull is built from a list of measured and predicted phases of these elements, in the same method. Most of those were relaxed by a learned potential and then loosely by DFT, which in a few left the potential's cell as it was.", "Without spin–orbit coupling, which lowers free atoms of Tl, Pb, Bi and Po, the cohesive energy is too high.", "The formation energy is relative to fcc Pb, fcc Ce and solid Br₂.", "Our list of phases has no other structure of this formula, so none was compared.", "r²SCAN leaves the 4f electron of trivalent Ce at the Fermi level, which can make an insulator a metal. A partly filled 4f shell has several states in r²SCAN, and a calculation can end in one that is up to 0.1 eV per atom above the lowest.", "With spin–orbit coupling a gap in r²SCAN+rVV10 is usually too narrow, so it needn't be nearer the real one than the gap without."], "caution": "Some of these results are doubtful; see the notes after them.", "values": {"formation_energy_eV_per_atom": -1.465, "energy_above_hull_meV_per_atom": 27, "cohesive_energy_eV_per_atom": 3.51, "band_gap_eV": 1.07, "gap_is_direct": true, "least_direct_gap_eV": 1.07, "density_g_per_cm3": 4.98, "volume_Å3_per_atom": 34.48, "magnetic_order": "none", "formation_energy_with_spin_orbit_eV_per_atom": -1.432, "band_gap_with_spin_orbit_eV": 0.97, "least_direct_gap_with_spin_orbit_eV": 0.97, "dimensions_of_bonding": 3, "is_polar": false, "nearest_neighbours_Å": {"Ce–Br": 2.79, "Pb–Br": 3.01}, "neighbours": {"Pb": "6 Br at 3.01 Å [PbBr₆ octahedron]", "Ce": "6 Br at 2.79 Å [CeBr₆ octahedron]", "Br": "1 Ce at 2.79 Å and 1 Pb at 3.01 Å"}, "lowest_mixture_of_other_formulas": [{"formula": "CeBr4", "space_group": "I4_1/a", "share_of_atoms": 0.625, "formation_energy_eV_per_atom": -1.754, "structure_is_by_analogy": true}, {"formula": "PbBr2", "space_group": "Pnma", "share_of_atoms": 0.375, "formation_energy_eV_per_atom": -1.055, "structure_is_from": "the Materials Project"}], "energy_above_that_mixture_meV_per_atom": 27}, "structure": {"cell": {"a": 6.993, "c": 19.54}, "sites": [["Pb", "3a", 0, 0, 0], ["Ce", "3b", 0, 0, 0.5], ["Br", "18f", 0.0277, 0.3407, 0.4189]], "relaxed_in": "r²SCAN+rVV10", "before_relaxation": {"source": "a calculated one from the Alexandria database", "space_group": "R-3", "cell": {"a": 7.244, "c": 19.935}, "sites": [["Pb", "3a", 0, 0, 0], ["Ce", "3b", 0, 0, 0.5], ["Br", "18f", 0.0093, 0.3224, 0.4194]]}}, "notes_on_the_results": {"notes": ["Through its 6 Br, Pb shares corners with 6 Ce. Through its 6 Br, Ce shares corners with 6 Pb.", "The relaxed crystal is itself among the listed phases, one from Alexandria.", "No moments survive from a start with parallel spins.", "The band gap is direct, at a point near k = (0.17, 0.04, 0). The conduction bands are as low at the zone-boundary point k = (0, 0.5, 1), to within 0.01 eV. Here k is in the reciprocal axes of the conventional cell.", "Spin–orbit coupling narrows the gap in r²SCAN+rVV10 little, if at all. In our tests on such compounds of Pb, Bi or Po, that gap was typically 20 to 30% narrower than HSE06's, which may itself be too wide.", "Its Ce comes out tetravalent, with no moment, which is doubtful in a compound without N, O, F or Cl: in our tests Ce was trivalent in all 30 such compounds that had a gap and a measured structure, though most of their formulas ask for that. So the real crystal, if it exists, may have moments on Ce, and then a narrower gap or none, whatever the method's usual error."]}, "run_times": {"relaxation_and_ground_state": ["The learned potential PET-MAD, first guess at the structure, which DFT may not use (8 atoms): 15 s on 4 vCPUs (AMD EPYC).", "r²SCAN+rVV10 single point, 3 runs (8 atoms): from 8 s (25 k-points) to 13 s (162 k-points) on 4 vCPUs (Intel Xeon), summing to 34 s.", "r²SCAN+rVV10 relaxation (8 atoms, 50 k-points, 6 steps): 19 s on 4 vCPUs (Intel Xeon).", "r²SCAN+rVV10 single point with band energies, 3 runs (8 atoms, 50 k-points): from 11 s (bands at 26 k-points) to 13 s (bands at 42 k-points) on 4 vCPUs (Intel Xeon), summing to 36 s.", "r²SCAN+rVV10+SOC single point with band energies, 2 runs (8 atoms, 25 k-points): 5 s (bands at 10 k-points) and 12 s (with a search for the band edges over many further k-points) on 16 vCPUs.", "Together these used 11 vCPU-minutes."]}}